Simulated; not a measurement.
{"formula": "La3CuSnS7", "space_group": "P6_3", "property": "surface energy and band edges", "of": {"face": "(1 1 -2 0)", "termination": "La, with La at 0.45 Å and 2 S at 0.94 Å beneath it as cut"}, "method": {"name": "r²SCAN on a slab, with HSE06 for the band edges that are marked so", "program": "dft", "known_error": "In our tests on ten faces, ionisation energies were on average 0.4 eV off in HSE06 and 0.8 in r²SCAN, and up to 1.1 and 1.7 too low (MgO), and seven faces' affinities 0.3 and 0.4 eV off on average, and up to 0.9 and 1.2; the surface energy is untested."}, "notes": ["The band edges are the crystal's own, and leave out the face's states in the gap.", "The cut isn't flat, but goes round some atoms.", "The cut breaks 14.6 La–S (2.97 to 3.14 Å) bonds per nm², for the two new faces together.", "The slab is bare and stoichiometric. A learned potential (PET-OMat) chose its cut and starting positions, from which r²SCAN relaxed it, with its middle held. A reconstruction may have been missed.", "The values leave out spin–orbit coupling.", "The remaining notes are on the crystal's structure and ground state.", "r²SCAN puts Cu's and Ag's filled d levels too high, so such a compound's gap is typically 0.6 to 1.1 eV too narrow, and can close."], "structure": {"cell": {"a": 10.334, "c": 6.137}, "sites": [["La", "6c", 0.1352, 0.3569, 0], ["Cu", "2a", 0, 0, 0.0492], ["Sn", "2b", "1/3", "2/3", 0.4246], ["S", "2b", "1/3", "2/3", 0.8091], ["S", "6c", 0.0917, 0.5743, 0.2602], ["S", "6c", 0.0962, 0.2489, 0.5345]], "relaxed_in": "r²SCAN", "starting_structure": "a calculated one from the Materials Project", "slab": {"atoms": 72, "thickness_A": 15.5, "surface_cell": {"a": 6.14, "b": 17.9, "gamma": 90.0}}}, "values": {"surface_energy_J_per_m2": 0.9, "ionisation_energy_eV": 3.95, "electron_affinity_eV": 1.84, "ionisation_energy_hse06_eV": 4.36, "electron_affinity_hse06_eV": 1.49, "gap_at_face_eV": 1.23, "filled_surface_states_above_valence_top_eV": 0.42, "empty_surface_states_below_conduction_bottom_eV": 0.46, "tensile_surface_stress_averaged_over_directions_N_per_m": 0.4, "outer_atoms_move_out_from_slab_middle_A": {"La": -0.39}}, "ground_state": {"method": "r²SCAN", "program": "dft", "energy_above_hull_meV_per_atom": 0, "magnetic_order": "none"}, "notes_on_the_results": {"notes": ["Another cut of this face gives 0.87 J/m²."]}, "run_times": {"this_property": ["The learned potential PET-OMat, first guess at the structure, which DFT may not use (24 atoms): 8 s on 4 vCPUs (AMD EPYC).", "The learned potential PET-OMat, screening and relaxations of candidate slabs, 4 runs (at most 128 atoms): from 59 s (1 face) to 8.1 min (14 faces) on 16 vCPUs (AMD EPYC), summing to 14 min.", "r²SCAN relaxation in a fixed cell, 8 runs (cell with vacuum): from 27 s (48 atoms, 3 k-points, 5 steps) to 10 min (144 atoms, 6 k-points, 8 steps) on 16 vCPUs (AMD EPYC), summing to 19 min.", "r²SCAN single point, 22 runs: from 16 s (48 atoms, 4 k-points, cell with vacuum) to 8.4 min (96 atoms, 30 k-points, cell with vacuum) on 16 vCPUs (AMD EPYC), summing to 40 min.", "r²SCAN single point, 6 runs: from 16 s (24 atoms, 16 k-points) to 44 s (24 atoms, 40 k-points) on 4 vCPUs (AMD EPYC), summing to 3.2 min.", "r²SCAN single point (144 atoms, 24 k-points, cell with vacuum): 9.4 min on 32 vCPUs (AMD EPYC).", "r²SCAN single point with band energies, 4 runs (bands at 14 k-points, cell with vacuum): from 2.0 min (72 atoms, 8 k-points) to 9.7 min (144 atoms, 6 k-points) on 16 vCPUs (AMD EPYC), summing to 17 min.", "r²SCAN single point with band energies, 2 runs (24 atoms, bands at 1 k-point): 14 s (16 k-points) and 23 s (36 k-points) on 4 vCPUs (AMD EPYC).", "HSE06 single point with band energies (24 atoms, 36 k-points, bands at 3 k-points): 51 s on 32 vCPUs (AMD EPYC).", "HSE06 single point, 4 runs (cell with vacuum): from 61 s (48 atoms, 2 k-points) to 3.8 min (96 atoms, 2 k-points) on 16 vCPUs (AMD EPYC), summing to 7.5 min.", "Together these used 32 vCPU-hours.", "These runs were for 7 cuts of its faces together."]}}